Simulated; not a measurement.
{"formula": "Y6PdBr10", "space_group": "P-1", "property": "point defect", "of": {"defect": "S on Br's site", "site": ["Br", "2i", 0.4479, 0.8182, 0.0881]}, "method": {"name": "HSE06 supercell at one k-point, with the atoms held where r²SCAN+rVV10 left them after a search in PBEsol, and corrected for its size", "program": "VASP 6.6.1, with our DFT code for the band gap and the permittivities, and pydefect 0.10.1 for the correction"}, "notes": ["Charges from +1 to −1 were calculated, in a supercell of 51 atoms whose images lie 10.6 Å apart. There, at one mean-value k-point, away from Γ, VASP relaxed ten defect structures with PBEsol, and then, with r²SCAN+rVV10, the best at each charge that the defect held. A relaxation stops, often at its first step in the second functional, once it is predicted to gain under 4 meV more in the first or 8 meV in the second, and that gain is counted. One that runs out of steps may have up to 50 meV left. The size correction (after Kumagai and Oba) uses a static permittivity of 8.7 to 12.5 by axis. Of three sites it is on the one that is lowest at a charge of −1, by 0.61 and 1.17 eV in PBEsol. Its other charges were started only there, and on another site its levels may differ. Of the five sites that Br has, only three were calculated."], "caution": "Some of these results are doubtful; see the notes after them.", "structure": {"cell": {"a": 7.213, "b": 9.058, "c": 9.062, "alpha": 108.76, "beta": 97.17, "gamma": 106.13}, "sites": [["Y", "2i", 0.0227, 0.6912, 0.9009], ["Y", "2i", 0.1254, 0.0423, 0.7455], ["Y", "2i", 0.3742, 0.1437, 0.1847], ["Pd", "1a", 0, 0, 0], ["Br", "2i", 0.0898, 0.371, 0.8206], ["Br", "2i", 0.2016, 0.7288, 0.637], ["Br", "2i", 0.2673, 0.084, 0.4645], ["Br", "2i", 0.373, 0.4702, 0.2781], ["Br", "2i", 0.4479, 0.8182, 0.0881]], "relaxed_in": "r²SCAN+rVV10", "starting_structure": "a calculated one from the Materials Project"}, "values": {"stable_charges": null, "transition_levels": null}, "ground_state": {"method": "r²SCAN+rVV10", "program": "our DFT code", "energy_above_hull_meV_per_atom": 14, "magnetic_order": "none"}, "notes_on_the_results": {"notes": ["VASP then ran HSE06 on two of the defect's structures and on the perfect cell, with the atoms held. Those are the states that were stable in r²SCAN or might become so, and the hybrid hasn't tested any other charge. The valence-band top is the perfect cell's highest level, moved by r²SCAN's step from its k-point to the true top, and the gap of 0.7 eV is HSE06's by our DFT code.", "Its levels in HSE06 aren't settled, since not every run finished soundly.", "Counting from the valence-band top, the study from r²SCAN+rVV10's energies, in the same gap, has (0/−1) not settled.", "These further numbers aren't settled. HSE06 has only a state at a charge of −1, and so no level.", "The remaining notes are on the crystal's structure and ground state.", "In r²SCAN+rVV10, a gap as narrow as this crystal's is often half the real one, or less."], "on_the_method": {"known_error": "Only two deep acceptors' levels were checked, which were 0.06 and 0.13 eV deeper than measured."}}, "run_times": {"this_property": ["Our DFT code, r²SCAN single point, 2 runs (17 atoms): 11 s (36 k-points) and 14 s (80 k-points) on 16 vCPUs (AMD EPYC).", "Our DFT code, r²SCAN single point with band energies, 3 runs (17 atoms, 48 k-points): from 14 s (bands at 15 k-points) to 25 s (bands at 155 k-points) on 16 vCPUs (AMD EPYC), summing to 56 s.", "Our DFT code, HSE06 single point with band energies (17 atoms, 18 k-points, bands at 5 k-points): 2.4 min on 32 vCPUs (Intel Xeon).", "Our DFT code, HSE06 single point (17 atoms, 18 k-points): 68 s on 32 vCPUs (Intel Xeon).", "Our DFT code, r²SCAN single point with band energies (17 atoms, 36 k-points, bands at 4 k-points): 5 s on 16 vCPUs (AMD EPYC).", "Our DFT code, r²SCAN DFPT Γ-point phonons, permittivity and Born charges with their ground state (17 atoms, 80 k-points, 150-point k-mesh for the density and further k-points of its own for the field's response): 16 min on 16 vCPUs (Intel Xeon).", "pydefect, finite-size charge corrections, 19 runs: 2 to 5 s each on 4 vCPUs (AMD EPYC), summing to 67 s.", "Its runs, timed or not, include those on the perfect crystal, and the semilocal search for the defect's structures."]}}